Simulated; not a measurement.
{"formula": "VSn2", "space_group": "Fddd", "property": "Mössbauer parameters", "of": {"nucleus": "119Sn"}, "method": {"name": "r²SCAN", "program": "dft", "known_error": "In our tests its isomer shifts missed 27 measured ones by 0.12 mm/s on average, and its splittings were typically a quarter off, and too large for tin(II)."}, "notes": ["The parameters are for atoms at rest. The splitting has the sign of eQVzz, for the excited nucleus's tabulated quadrupole moment Q of −132 mb (Stone, IAEA, INDC(NDS)-0833, 2021). A site's number counts its element's sites in the structure's order.", "The hyperfine field rests on the calculated magnetic order, leaves out its orbital and dipolar parts, and isn't given as a value. At Sb in Pd₂MnSb it was 15% too large (Phys. Rev. C 13, OSTI 7362589).", "The isomer shift is against CaSnO₃ or SnO₂, from the density at the nucleus by a straight line that is fitted to measured shifts. How well it ranks similar crystals hasn't been tested.", "Spin–orbit coupling is left out, which can move the gradients at and beside Sn. In our tests it moved some heavy elements' by next to nothing, and Bi's in Bi₂Se₃ by over half.", "The gradients are those of the magnetic state, whose order, uneven filling of the orbitals or slight distortion can give a site a gradient or an asymmetry that the structure's symmetry forbids.", "A range runs over a site's atoms, which the magnetic state makes differ.", "The remaining notes are on the crystal's structure and ground state.", "r²SCAN puts grey tin, the reference for Sn, about 0.1 eV per atom too far below white tin, the metal (against the real difference in Mehl et al., arXiv:2010.07168). So a metal's formation energy can be about 0.1 eV too high for each Sn atom, as our fit to measured intermetallics also finds, with a wide scatter. That changes its energy above the hull only where elemental Sn is a competing phase.", "r²SCAN can give a metal moments that are too large, or that the real one lacks, and can choose the wrong order.", "r²SCAN's large moments on V made several metals' volumes over 5% too large in our tests."], "caution": "The crystal's structure or ground state is in some doubt; see the notes after the results.", "values": {"sites": {"Sn1": {"isomer_shift_mm_per_s": {"from": 2.16, "to": 2.18}, "quadrupole_splitting_mm_per_s": {"from": 2.05, "to": 2.19}, "Vzz_1e21_V_per_m2": {"from": -25.1, "to": -23.4}, "asymmetry": {"from": 0.55, "to": 0.59}, "contact_hyperfine_field_T": null}, "Sn2": {"isomer_shift_mm_per_s": {"from": 2.16, "to": 2.19}, "quadrupole_splitting_mm_per_s": {"from": 1.5, "to": 1.69}, "Vzz_1e21_V_per_m2": {"from": -20.0, "to": -17.4}, "asymmetry": {"from": 0.37, "to": 0.46}, "contact_hyperfine_field_T": null}}, "mean_isomer_shift_mm_per_s": 2.17}, "structure": {"origin_choice": 2, "cell": {"a": 5.513, "b": 9.616, "c": 18.75}, "sites": [["V", "16g", 0.125, 0.125, 0.2521], ["Sn", "16f", 0.125, 0.2904, 0.125], ["Sn", "16g", 0.125, 0.125, 0.5421]], "relaxed_in": "r²SCAN", "starting_structure": "a measured one from the Crystallography Open Database"}, "ground_state": {"method": "r²SCAN", "program": "dft", "energy_above_hull_meV_per_atom": 38, "magnetic_order": "antiferromagnetic"}, "notes_on_the_results": {"notes": ["At Sn1 the calculation gives a contact hyperfine field of size 0.7 to 13.0 T.", "At Sn2 the calculation gives a contact hyperfine field of size 3.7 to 15.3 T.", "By Löwdin's projections, Sn1's valence shell holds 1.51 s and 2.65 p electrons, of which the p orbital along the axis of Vzz holds 1.07 electrons, and the two across it 0.79 each on average; Sn2's valence shell holds 1.52 s and 2.68 p electrons, of which the p orbital along the axis of Vzz holds 1.05 electrons, and the two across it 0.82 each on average. These counts move charge from anions to cations, so they compare only between sites with like neighbours, and to about 0.03 electron. They can explain a change of tens of percent in a gradient, but no smaller one. In a few test crystals an s electron was worth about +3.6 mm/s of shift, and a p electron −0.4.", "The remaining notes are on the crystal's structure and ground state.", "Learned potentials relaxed some other structures of this formula and put them higher, and DFT didn't calculate them, so one may still be lower.", "In its magnetic order, a distortion strains the crystal by up to 0.4% and shifts atoms by up to 0.06 Å, which is averaged out in the structure that is given."]}, "run_times": {"this_property": ["r²SCAN single point with electric field gradients, 2 runs (24 atoms, spin-polarised): 3.2 min (200 k-points) and 27 min (420 k-points) on 16 vCPUs (AMD EPYC).", "r²SCAN single point (24 atoms, 200 k-points, spin-polarised): 3.8 min on 16 vCPUs (AMD EPYC).", "Together these used 9.0 vCPU-hours."]}}